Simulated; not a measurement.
{"formula": "ZnGa2O4", "space_group": "Fd-3m", "property": "barrier to an ion's migration", "of": {"ion": "Zn", "charge": 2, "mechanism": "interstitial", "path": "the easiest"}, "method": {"name": "r²SCAN in a supercell, on paths from nudged elastic bands in the learned potential PET-MAD", "program": "The DFT code, with UPET 0.3.1 and ASE 3.30 for the paths", "known_error": "For insulators' own interstitials we have compared only four barriers with measurements, and plain r²SCAN was 0.2 to 0.4 eV too low for F in three fluorites, and 0.06 for Ag in AgBr."}, "notes": ["The barrier is the least energy, above the lowest form of one isolated interstitial, at which the hops that were found join into an endless path. The energy to make the interstitial, its binding to other defects, and zero-point motion are left out.", "The supercell has 56 atoms and repeats every 8.3 Å, with the crystal's lattice held. The interstitial is made by adding Zn²⁺, against a uniform background charge, so no polaron goes with it.", "The potential's own values, the hops' lengths and the size corrections come from structures that the learned potential PET-MAD relaxed and DFT didn't. The potential was trained on r²SCAN, and has no notion of charge.", "Each energy has its own size correction, for the strain between the defect and its periodic copies, which the potential finds in a cell of 224 atoms.", "Fixed settings of the search for hops, unless a run says otherwise: BFGS relaxes the defect's forms to 0.015 eV/Å or for 150 steps, whichever comes first. A band starts with 5 to 9 images between its ends, and has springs of 1 eV/Å² and the improved tangent. FIRE moves it to 0.3 eV/Å or for 25 steps, and then, with its top image climbing and looser limits for the others, to 0.04 eV/Å or for 80 steps. A band that passes a resting place is split there. A top image that hasn't settled is then moved on its own, by BFGS. A hop is given up if its ends relax to other places, if over 0.12 eV/Å is left on its top image, or if an atom jumps over 2.2 Å between images. In a larger cell BFGS relaxes each form and saddle to 0.01 eV/Å or for 110 steps, with a saddle kept from moving along its band. Any band still running 120 minutes into the search is stopped, and so is any relaxation at 180 minutes.", "Fixed settings of DFT's correction of a hop: it takes up to 10 quasi-Newton steps, which start from the potential's force constants and move no atom over 0.2 Å. They end once the next is predicted to change the energy by under 0.02 eV, or 0.06 after the last that is allowed, and that change is added. A saddle whose first forces reach 0.15 eV/Å (rms) is also tested by a step off it, if any step is left.", "The remaining notes are on the crystal's structure and ground state.", "The gap in r²SCAN is typically 20 to 30% too narrow, by our tests."], "caution": "Some of these results are doubtful; see the notes after them.", "structure": {"origin_choice": 2, "cell": {"a": 8.328}, "sites": [["Zn", "8a", 0.125, 0.125, 0.125], ["Ga", "16d", 0.5, 0.5, 0.5], ["O", "32e", 0.2616, 0.2616, 0.2616]], "relaxed_in": "r²SCAN", "starting_structure": "a calculated one from the Materials Project"}, "values": {"barrier_eV": 0.3, "path_crosses_the_crystal": "in all three directions", "hops_calculated_in_DFT": [{"between": "two like forms of the interstitial", "atoms_move_by_Å": [1.38, 1.37, 0.89], "saddle_above_the_lowest_form_eV": 0.3}], "neighbours_of_the_ion_that_moves_farthest": {"at_the_limiting_saddle": "3 O at 1.80 to 1.96 Å and 1 Zn at 2.38 Å", "nearest_other_atom_there": "O at 2.70 Å", "nearest_O_there_had_they_not_moved": "1.66 to 2.01 Å"}, "size_correction_in_the_barrier_eV": 0.0, "by_the_learned_potential_alone": {"barrier_eV": 0.37, "energies_along_the_limiting_hop_without_size_correction_eV": [0.0, 0.09, 0.28, 0.36, 0.3, 0.12, 0.01], "limiting_hop_bows_by_Å": 0.0}}, "ground_state": {"method": "r²SCAN", "program": "dft", "energy_above_hull_meV_per_atom": 0, "magnetic_order": "none"}, "notes_on_the_results": {"notes": ["As the potential relaxes it, without DFT, the interstitial is a pair of Zn atoms 2.42 Å apart, in place of one on a site of Zn.", "On the potential's interstitial and saddle, r²SCAN found forces of 0.15 eV/Å (rms). Relaxing them in r²SCAN moved atoms by up to 0.05 Å. That took 1 step for the interstitial and 1 step for the saddle.", "In the supercell the potential has 0.36 eV for the saddle that limits its own easiest path, and on the same structures, with no atom moved, a second potential, PET-OMat, has 0.39 eV.", "The search follows a limited number of forms and hops, and can miss a lower path. Of 4 candidate hops, 2 were followed to a saddle, and 1 of those proved to be several hops in a row.", "The remaining notes are on the crystal's structure and ground state.", "Learned potentials relaxed some other structures of this formula and put them higher, and DFT didn't calculate them, so one may still be lower."]}, "run_times": {"this_property": ["The learned potential PET-MAD, relaxations and nudged elastic bands for an interstitial's hops (57 atoms, at least 2 paths, minima and saddles relaxed again with 225 atoms): 7.8 min on 16 vCPUs (AMD EPYC).", "The learned potential PET-MAD, finite-difference Hessian to precondition DFT's steps, 2 runs (57 atoms): 33 to 35 s each on 4 vCPUs (Intel Xeon).", "r²SCAN single point, 4 runs (57 atoms, 1 k-point, charged cell): 6 s each on 4 vCPUs (AMD EPYC), summing to 24 s.", "Together these used 2.2 vCPU-hours."]}}